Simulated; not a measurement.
{"formula": "RhPd4Au", "space_group": "C2/m", "property": "electric field gradients and quadrupole couplings", "method": {"name": "r²SCAN", "program": "our DFT code", "known_error": "These runs use our DFT code's usual PAW data, as the ground state did."}, "notes": ["The gradients are for atoms at rest. Vzz is the tensor's principal value of largest size. A coupling is the size of eQVzz/h, for the isotope's tabulated quadrupole moment Q (Stone, IAEA, INDC(NDS)-0833, 2021). A site's number counts its element's sites in the structure's order.", "Spin–orbit coupling is left out, which can move the gradients at and beside Au. In our tests it moved some heavy elements' by next to nothing, and Bi's in Bi₂Se₃ by over half.", "The gradients are those of the magnetic state, whose order, uneven filling of the orbitals or slight distortion can give a site a gradient or an asymmetry that the structure's symmetry forbids. Where it makes a site's atoms differ, the largest is given. An NQR line leaves out the hyperfine field of that order, which would split it.", "The remaining notes are on the crystal's structure and ground state.", "The magnetic orders were compared without spin–orbit coupling, which is strong on Rh, and can change which is lowest.", "r²SCAN can give a metal moments that are too large, or that the real one lacks, and can choose the wrong order."], "caution": "Some of these results are doubtful; see the notes after them.", "structure": {"cell": {"a": 9.649, "b": 5.565, "c": 6.81, "beta": 90.16}, "sites": [["Rh", "4i", 0.0806, 0, 0.6628], ["Pd", "4g", 0, 0.2442, 0], ["Pd", "4i", 0.2484, 0, 0.9937], ["Pd", "8j", 0.167, 0.248, 0.3336], ["Au", "4i", 0.416, 0, 0.329]], "relaxed_in": "r²SCAN", "starting_structure": "a calculated one from the Alexandria database"}, "values": {"sites": {"Rh": {"Vzz_1e21_V_per_m2": 2.18, "asymmetry": 0.5}, "Pd1": {"Vzz_1e21_V_per_m2": 0.88, "asymmetry": 0.9, "isotope": "105Pd", "quadrupole_coupling_size_MHz": 14.1, "highest_NQR_line_MHz": 3.79}, "Pd2": {"Vzz_1e21_V_per_m2": null}, "Pd3": {"Vzz_1e21_V_per_m2": 3.19, "asymmetry": 0.79, "isotope": "105Pd", "quadrupole_coupling_size_MHz": 50.9, "highest_NQR_line_MHz": 13.9}, "Au": {"Vzz_1e21_V_per_m2": -1.25, "asymmetry": 0.07, "Vzz_axis": "at 34° to its shortest bond (to Pd)", "isotope": "197Au", "quadrupole_coupling_size_MHz": 16.5, "highest_NQR_line_MHz": 8.27}}}, "ground_state": {"method": "r²SCAN", "program": "our DFT code", "energy_above_hull_meV_per_atom": 68, "magnetic_order": "ferromagnetic"}, "notes_on_the_results": {"notes": ["In 10²¹ V/m², Vzz comes out as +0.16 (asymmetry 0.08) at Pd2. That isn't given as a value, since it changes much with the k-points.", "At Au, a coarser mesh of k-points changes the gradient by 10%.", "By Löwdin's projections in our DFT code, Au's d orbitals hold 9.68 electrons, and dxy + dx²−y² − (dxz + dyz)/2 − dz² is −0.01, with z along the axis of Vzz. These counts move charge from anions to cations, so they compare only between sites with like neighbours, and to about 0.03 electron. A positive imbalance makes Vzz more positive, but uneven p orbitals, which aren't counted, often outweigh it.", "The gradient at Pd1 and Pd3 is what is left of large parts that cancel. In our repeats of gradients over 0.3 × 10²¹ V/m² that passed our other checks, our DFT code's and VASP's sizes differed by over a quarter at 3 of 36 sites of Pd.", "The gradient at Au is less sure than the known error says. Those of linear gold(I) were 11 to 38% too small, and those of square-planar gold(III) up to 1.9 mm/s off, most of all where the measured one is near zero.", "At Rh, Pd1 and Pd3, a coarser mesh of k-points may change the gradient by up to a quarter, or by 0.04 × 10²¹ V/m² where it is small.", "Where the asymmetry is near 1, Vzz's sign and axis say little."]}, "run_times": {"this_property": ["Our DFT code, r²SCAN single point with electric field gradients (12 atoms, 1,152 k-points, spin-polarised): 2.1 min on 16 vCPUs (Intel Xeon).", "Our DFT code, r²SCAN single point with electric field gradients on a coarser k-mesh as a check (12 atoms, 486 k-points, spin-polarised): 57 s on 16 vCPUs (Intel Xeon).", "Our DFT code, r²SCAN single point (12 atoms, 486 k-points, spin-polarised): 79 s on 16 vCPUs (Intel Xeon).", "Together these used 69 vCPU-minutes."]}}